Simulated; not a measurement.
{"formula": "Sc6Ir5Cu", "space_group": "Cmmm", "property": "Bader charges", "method": {"name": "r²SCAN, with Bader's analysis of the density", "program": "our DFT code", "known_error": "In our tests on over 100 crystals, our DFT code's and VASP's mean charges of an element differed by 0.01 e in the median, and by about 0.3 e at most, in perchlorates, where our DFT code's match a calculation with all the electrons."}, "notes": ["Sites are numbered by element in the order of the structure's list, and are given only where an element's atoms differ by 0.05 e or more.", "A Bader charge is not an oxidation state: in a salt it's usually smaller, and in an alloy it also counts how the atoms share the space.", "Our own script averages the atoms' charges, and gives any maximum of the density on a bond between two like atoms of a non-metal or metalloid to those atoms.", "Electrons between the atoms, as in an electride, count as an atom's unless the density has a maximum there.", "The values leave out spin–orbit coupling."], "values": {"mean_charges_e": {"Sc": 1.61, "Ir": -1.78, "Cu": -0.8}, "charges_of_unlike_sites_e": {"Ir1": -1.85, "Ir2": -1.62, "Ir3": -1.89}, "mean_basin_volumes_Å3": {"Sc": 9.7, "Ir": 24.7, "Cu": 17.5}}, "structure": {"cell": {"a": 4.559, "b": 13.689, "c": 6.387}, "sites": [["Sc", "4k", 0, 0, 0.2507], ["Sc", "8n", 0, 0.3332, 0.2512], ["Ir", "2b", 0.5, 0, 0], ["Ir", "4i", 0, 0.167, 0], ["Ir", "4j", 0, 0.1654, 0.5], ["Cu", "2c", 0.5, 0, 0.5]], "relaxed_in": "r²SCAN", "starting_structure": "a calculated one from the Alexandria database"}, "ground_state": {"method": "r²SCAN", "program": "our DFT code", "energy_above_hull_meV_per_atom": 4, "magnetic_order": "none"}, "run_times": {"this_property": ["Our DFT code, r²SCAN single point with Bader charges (12 atoms, 432 k-points): 81 s on 4 vCPUs (Intel Xeon)."]}}